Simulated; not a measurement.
{"formula": "TaGa2", "space_group": "I4_1/amd", "property": "relaxed structure and formation energy", "method": {"name": "r²SCAN", "program": "dft", "known_error": "On alloys and other crystals with few anions or none in our tests, it missed measured formation enthalpies by 0.05 eV per atom and volumes by 1.5% on average. Its competing phases and elements may have used any of our builds. Put on one zero, their energies agreed within 0.13 meV per atom in nine of ten, but about one magnetic run in fifty ended in another state."}, "notes": ["A learned potential took the relaxation's first steps, and DFT finished it. No distortion of lower symmetry was looked for, except any that an order of spins or orbitals brings, so the crystal may be unstable against one.", "The values with spin–orbit coupling rest on a further run, with no atom moved. All the others leave it out.", "The hull is built from a list of measured and predicted phases of these elements, in the same method. Most of those were relaxed by a learned potential and then loosely by DFT, which in a few left the potential's cell as it was.", "In our tests the cohesive energies of 22 transition metals missed by 0.4 eV per atom on average, and a compound carries its elements' errors in proportion.", "The states at the Fermi level are averaged over about 0.1 eV.", "A label such as Ga1 counts that element's sites, in the structure's order.", "The formation energy is relative to bcc Ta and α-Ga."], "structure": {"origin_choice": 2, "cell": {"a": 3.819, "c": 26.263}, "sites": [["Ta", "8e", 0, 0.25, 0.3026], ["Ga", "8e", 0, 0.25, 0.1252], ["Ga", "8e", 0, 0.25, 0.7833]], "relaxed_in": "r²SCAN", "before_relaxation": {"source": "a calculated one from the Alexandria database", "space_group": "I4_1/amd", "origin_choice": 2, "cell": {"a": 3.857, "c": 26.423}, "sites": [["Ta", "8e", 0, 0.25, 0.3024], ["Ga", "8e", 0, 0.25, 0.1252], ["Ga", "8e", 0, 0.25, 0.7838]]}}, "values": {"formation_energy_eV_per_atom": -0.171, "energy_above_hull_meV_per_atom": 83, "cohesive_energy_eV_per_atom": 4.72, "band_gap_eV": 0.0, "states_at_fermi_level_per_eV_per_atom": 0.25, "unenhanced_sommerfeld_coefficient_mJ_per_K2_per_mol_of_atoms": 0.6, "density_g_per_cm3": 11.11, "volume_Å3_per_atom": 15.96, "magnetic_order": "none", "formation_energy_with_spin_orbit_eV_per_atom": -0.168, "band_gap_with_spin_orbit_eV": 0.0, "states_at_fermi_level_with_spin_orbit_per_eV_per_atom": 0.26, "dimensions_of_bonding": 3, "is_polar": false, "nearest_neighbours_Å": {"Ga–Ga": 2.59, "Ta–Ga": 2.69}, "neighbours": {"Ta": "10 Ga at 2.69 to 2.96 Å and 2 Ta at 3.36 Å", "Ga1": "4 Ta (2 at 2.69 and 2 at 2.70 Å) and 8 Ga (4 at 2.70, 2 at 3.07 and 2 at 3.08 Å) [cuboctahedron]", "Ga2": "6 Ga (2 at 2.59, 2 at 3.07 and 2 at 3.08 Å) and 6 Ta (4 at 2.75 and 2 at 2.96 Å) [distorted cuboctahedron]"}, "lowest_mixture_of_other_formulas": [{"formula": "Ta5Ga13", "space_group": "Cmmm", "share_of_atoms": 0.828, "formation_energy_eV_per_atom": -0.232, "structure_is_by_analogy": true}, {"formula": "Ta3Ga2", "space_group": "P4/mbm", "share_of_atoms": 0.172, "formation_energy_eV_per_atom": -0.364, "structure_is_from": "the Materials Project"}], "energy_above_that_mixture_meV_per_atom": 83}, "notes_on_the_results": {"notes": ["Another structure of this formula, one from Alexandria in space group Cmcm, lies 60 meV per atom below the crystal. That structure has a formation energy of −0.231 eV per atom and 16.0 Å³ per atom, and is listed with 6 atoms in its primitive cell. On its own mesh of k-points, that structure's gap is zero in r²SCAN.", "No lower state came from starting with parallel spins.", "Its electrons could fill whole bands, but these overlap the next by at least 0.85 eV."]}, "run_times": {"relaxation_and_ground_state": ["The learned potential PET-MAD, first guess at the structure, which DFT may not use (12 atoms): 14 s on 4 vCPUs (AMD EPYC).", "r²SCAN single point, 5 runs (12 atoms): from 11 s (49 k-points, spin-polarised) to 27 s (484 k-points) on 4 vCPUs (Intel Xeon), summing to 88 s.", "r²SCAN relaxation, 2 runs (12 atoms, 5 steps): 7 s (200 k-points) and 17 s (484 k-points) on 16 vCPUs (Intel Xeon).", "r²SCAN single point with band energies (12 atoms, 256 k-points, bands at 119 k-points): 6 s on 16 vCPUs (AMD EPYC).", "r²SCAN single point with density of states (12 atoms, 144 k-points, 1,152-point k-mesh for the density of states): 13 s on 16 vCPUs (Intel Xeon).", "r²SCAN+SOC single point with density of states (12 atoms, 144 k-points, 1,152-point k-mesh for the density of states): 38 s on 16 vCPUs (Intel Xeon).", "Together these used 28 vCPU-minutes."]}}